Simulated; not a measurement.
{"property": "core-level binding energies and their shifts (XPS)", "surface": "fluorinated monoclinic HfO₂(-111), with 18.3 F per nm²", "species": "InMe3 (trimethylindium), adsorbed whole. 1 of its C is bonded to 1 Hf of the surface; its In is bonded to 1 F of the surface. Within the slab 3 Hf–F bonds opened and 2 Hf–F bonds formed.", "structure_from": "r²SCAN+rVV10 in our DFT code relaxed it, after a search with a learned potential. It's the lowest structure found in which the adsorbate stays whole, but the search also met a lower product of a reaction. In that functional it lies at -1.01 eV from the clean slab and the free adsorbate.", "series": ["Core levels after adsorption of the compounds MMe3 on fluorinated monoclinic HfO₂(-111), with 18.3 F per nm², changing the central atom M", "Core levels after adsorption of InMe3 on fluorinated crystalline oxides, changing the oxide", "Core levels after adsorption of InMe3 on monoclinic HfO₂(-111), changing how the surface is ended"], "slab": "The slab was cut from the bulk crystal, with 3 trilayers, of which the lowest is held. Some of the top layer's O were each exchanged for two F, at places that were sought with the learned potential PET-MAD and ranked in r²SCAN+rVV10. That layer is an oxyfluoride, with about a quarter of the F below the surface. Its back has the same ending, which is held too. Here its cell has 48 F, 36 Hf, 48 O, In, 3 C and 9 H in all, on 1.31 nm², which makes 0.76 of the added species per nm². The clean face is metastable, as a rearranged form of a slab of 132 atoms lies about 2.0 eV lower in r²SCAN+rVV10.", "definition": "A binding energy is the energy that takes one electron out of that atom's core shell, with the other electrons relaxed and the nuclei held, as in the main line of an X-ray photoelectron spectrum (XPS). It counts from the clean face's vacuum level, with the substrate's own lines held where they are on the clean face, as spectra are aligned in practice. A measured spectrum counts from the sample's Fermi level, and so lies several eV lower, so it's the distances between the lines here, the substrate's included, that compare with one. A shift is this line less the other, so that a positive one is a higher binding energy. Its initial-state part is the change in the depth of the shell's Kohn–Sham level without a hole, and its final-state part is the rest, which is negative where the hole is better screened. Satellites, multiplets and vibrations are left out.", "method": "Plane-wave PAW DFT in VASP 6.6.1, in r²SCAN, HSE06 and PBEsol, all on that one structure, with a cutoff of 450 eV, real-space projectors, Gaussian smearing of 0.05 eV, the Γ point, and the Coulomb kernel cut off across the vacuum. The PAW files are F, Hf_sv_GW, O, In_d, C and H. Each energy is the difference of two self-consistent total energies, with and without the hole (ΔSCF). The hole is spherical and has no spin, and the rest of the core is frozen. The runs have no spin. The electron leaves the slab. Our own classical correction turns the thin slab, with a hole in every cell, into a thick solid with one hole. It treats the hole as a charge in a layered dielectric (after Komsa and Pasquarello, Phys. Rev. Lett. 110, 095505, 2013), whose permittivity is the slab's own answer to a field in r²SCAN. With a hole the bands' fillings are held, with few or no empty bands, so VASP's warnings of too few bands and of their order are expected. The energy is minimised until a step gains under 3 meV, or for at most 16 steps (twice, if those still gain over 30), in PBEsol from the ground state's orbitals, and then in each other functional from the last one's. That aims at the state which grows out of the ground state, though where the hole pulls an empty level down, electrons can drift into it. Charges are Bader's, from critic2, and count the hole's own. They're only a rough guide to a shift, since a hole makes its atom's basin swell, and the border between two atoms of one element moves easily. So a species' gain of Bader electrons overstates what the hole draws from the slab, most of all where its atom is bonded to the surface. A bond here is a distance within about 0.4 Å of the sum of two covalent radii.", "scale": "The calculation gives only differences, so each functional is made to match one measured line of each element, which no shift depends on: In 3d5/2 at 443.9 eV from the Fermi level in indium (as given by the X-Ray Data Booklet), with HSE06 made to match r²SCAN on InMe3 gas instead; C 1s at 290.84 eV in CH4 gas (as given by Wang and Chong, 2025); Hf 4f7/2 at 14.2 eV from the Fermi level in hafnium (as given by the X-Ray Data Booklet), with HSE06 made to match r²SCAN on HfCl4 gas instead; F 1s at 694.31 eV in HF gas (as given by Beach, 1985); O 1s at 539.9 eV in H2O gas (as given by Ozaki et al., 2016). ", "known_errors": "Our lab check was on OH, water and small molecules on oxides, half of them on TiO₂. r²SCAN missed 14 measured shifts between two lines of one element in one sample by 0.30 eV on average, or 11% of their mean size (HSE06 by 0.31 eV and PBEsol by 0.29 eV), and by 1.1 at most, and had the right sign in 14 of the 14 of 0.2 eV or more. It missed 4 distances between lines of unlike elements by 0.34 eV on average, or 0.16% (HSE06 by 0.26 eV and PBEsol by 0.53 eV), and by 0.5 at most. That met our own marks. It had no case like this one, with such a species on this sort of substrate, so these values' errors may be larger. A transition metal's own line in a compound is less sure: r²SCAN missed 6 measured shifts of Ti, Cr, Fe and Co between gases by 0.45 eV on average, or 18% (HSE06 by 0.30 eV). The scale of In and Hf is set in a metallic crystal, and carries over to other materials less well. On such scales r²SCAN's binding energies of gases were off from measurements by -0.1 to +0.1 eV for Sn, -1.2 to -0.3 eV for Ti, -1.1 to -0.3 eV for Cr, +0.3 to +0.4 eV for Fe and +0.2 to +0.9 eV for Co (at most 0.3%), and no other element was tested. A distance between such a line and another element's has that error too, and shifts between like compounds should be surer. On the molecules by which we chose the PAW files, r²SCAN's shifts differed on average from those of all-electron PySCF, whose whole core relaxes, by 0.04 eV for In (2%; 3 molecules; 0.08 eV in the final-state part alone), 0.05 eV for C (1%; 10 molecules; 0.03 eV in the final-state part alone), 0.04 eV for Hf (2%; 3 molecules; 0.25 eV in the final-state part alone), 0.03 eV for F (3%; 8 molecules; 0.01 eV in the final-state part alone) and 0.03 eV for O (2%; 8 molecules; 0.05 eV in the final-state part alone). In tests on a few insulators and semiconductors, a line moved by 0.03 eV on average and 0.16 at most with the holes twice as far apart, at the same coverage (21 holes, in PBEsol); by 0.03 eV on average and 0.10 at most with a thicker slab (9 holes, in PBEsol); by 0.01 eV on average and 0.08 at most with a finer k-mesh (15 holes, in PBEsol); by 0.03 eV on average and 0.13 at most with a cutoff of 600 eV and exact projectors (9 holes, in r²SCAN). Between our thin slabs of one compound, the distance of the substrate's own lines from each other varies by up to about 0.4 eV (0.7 in SrTiO₃). No shift of a surface species from a free molecule was checked against measurements, and such a one also has the error of the face's vacuum level. The lines are for this coverage, and include the field of the species in the other cells. In three PBEsol tests outside metals, a quarter of the coverage moved a line by 0.14 to 0.37 eV, or 14 to 27% of the species' change to the vacuum level. A line also depends on its structure: bonds 0.02 Å shorter moved one molecule's Hf 4f by 0.22 eV.", "doubts_on_the_structure": ["It counts as whole, but has 1 In–C bond stretched by over 18%, and so has gone part of the way to a reaction."], "not_calculated": "The lines of 2 further sorts of atom in or beside the species.", "substrate": {"about": "Its own lines are of a hole on one atom near the clean slab's middle, which is only 5 Å under its outermost atoms, moved by their initial-state shifts to the mean of that element's atoms there.", "binding_energy_eV": {"Hf 4f7/2": {"r²SCAN": 23.8, "HSE06": 23.9, "PBEsol": 23.3}, "O 1s": {"r²SCAN": 537.84, "HSE06": 537.95, "PBEsol": 537.83}}, "standard_deviation_of_those_atoms'_levels_in_r²SCAN_eV": {"Hf": 0.08, "O": 0.21}, "electronic_permittivity_in_the_slab's_middle_in_r²SCAN": 4.4, "change_of_the_vacuum_level_from_the_clean_face's_in_r²SCAN_eV": -1.35}, "lines": [{"line": "In 3d5/2", "atom": "In1", "which_is": "In in InMe3, bonded to 2 C, and to F of the surface", "atoms_like_it_with_itself": 1, "bond_lengths_ang": {"C": [2.12, 2.12], "surface F": [2.27]}, "height_over_the_clean_face's_outermost_heavy_atom_ang": 1.9, "binding_energy_eV": {"r²SCAN": 452.19, "HSE06": 452.27, "PBEsol": 452.05}, "shifts": [{"from": "free InMe3's In bonded to 3 C", "eV": {"r²SCAN": 1.7, "HSE06": 1.78, "PBEsol": 1.54}, "initial-state_part_in_r²SCAN_eV": 2.7, "final-state_part_in_r²SCAN_eV": -1.0}], "in_r²SCAN": {"bader_charge_without_and_with_the_hole_e": [1.31, 1.68], "species'_gain_of_bader_electrons_with_the_hole": 0.17, "correction_for_the_hole's_images_already_included_eV": 2.88}}, {"line": "C 1s", "atom": "C2", "which_is": "C in InMe3, bonded to 3 H, and to Hf of the surface", "atoms_like_it_with_itself": 1, "bond_lengths_ang": {"H": [1.09, 1.09, 1.1], "surface Hf": [2.29]}, "height_over_the_clean_face's_outermost_heavy_atom_ang": 0.0, "binding_energy_eV": {"r²SCAN": 289.97, "HSE06": 290.06, "PBEsol": 289.95}, "shifts": [{"from": "free InMe3's C bonded to 3 H and In", "eV": {"r²SCAN": 0.62, "HSE06": 0.68, "PBEsol": 0.48}, "initial-state_part_in_r²SCAN_eV": 1.86, "final-state_part_in_r²SCAN_eV": -1.24}], "in_r²SCAN": {"bader_charge_without_and_with_the_hole_e": [-0.51, -1.28], "species'_gain_of_bader_electrons_with_the_hole": 0.27, "correction_for_the_hole's_images_already_included_eV": 2.64}}, {"line": "C 1s", "atom": "C3", "which_is": "C in InMe3, bonded to 3 H and In", "atoms_like_it_with_itself": 2, "bond_lengths_ang": {"H": [1.09, 1.09, 1.09], "In": [2.12]}, "height_over_the_clean_face's_outermost_heavy_atom_ang": 1.9, "binding_energy_eV": {"r²SCAN": 290.47, "HSE06": 290.56, "PBEsol": 290.53}, "shifts": [{"from": "free InMe3's C bonded to 3 H and In", "eV": {"r²SCAN": 1.12, "HSE06": 1.17, "PBEsol": 1.05}, "initial-state_part_in_r²SCAN_eV": 2.1, "final-state_part_in_r²SCAN_eV": -0.98}], "in_r²SCAN": {"bader_charge_without_and_with_the_hole_e": [-0.41, -1.23], "species'_gain_of_bader_electrons_with_the_hole": 0.12, "range_of_the_like_atoms'_initial-state_shifts_from_this_one_eV": [0.0, 0.08], "correction_for_the_hole's_images_already_included_eV": 2.91}}, {"line": "Hf 4f7/2", "atom": "Hf4", "which_is": "surface Hf bonded to 3 O and 4 F, and to C of the species", "atoms_like_it_with_itself": 1, "bond_lengths_ang": {"O": [1.97, 2.11, 2.23], "F": [2.16, 2.19, 2.19, 2.3], "species C": [2.29]}, "height_over_the_clean_face's_outermost_heavy_atom_ang": -2.2, "binding_energy_eV": {"r²SCAN": 24.27, "HSE06": 24.35, "PBEsol": 23.79}, "shifts": [{"from": "the substrate's own line", "eV": {"r²SCAN": 0.47, "HSE06": 0.45, "PBEsol": 0.49}, "initial-state_part_in_r²SCAN_eV": 0.42, "final-state_part_in_r²SCAN_eV": 0.05}], "in_r²SCAN": {"bader_charge_without_and_with_the_hole_e": [2.63, 2.72], "correction_for_the_hole's_images_already_included_eV": 2.41}}, {"line": "F 1s", "atom": "F5", "which_is": "surface F bonded to Hf, and to In of the species", "atoms_like_it_with_itself": 1, "bond_lengths_ang": {"Hf": [2.0], "species In": [2.27]}, "height_over_the_clean_face's_outermost_heavy_atom_ang": 0.1, "binding_energy_eV": {"r²SCAN": 692.12, "HSE06": 692.1, "PBEsol": 691.98}, "in_r²SCAN": {"bader_charge_without_and_with_the_hole_e": [-0.74, 0.0], "correction_for_the_hole's_images_already_included_eV": 2.61}}, {"line": "Hf 4f7/2", "atom": "Hf6", "which_is": "surface Hf bonded to 7 O and F", "atoms_like_it_with_itself": 1, "bond_lengths_ang": {"O": "2.05 to 2.22", "F": [2.51]}, "height_over_the_clean_face's_outermost_heavy_atom_ang": -5.5, "binding_energy_eV": {"r²SCAN": 23.85, "HSE06": 23.95, "PBEsol": 23.33}, "shifts": [{"from": "the substrate's own line", "eV": {"r²SCAN": 0.05, "HSE06": 0.05, "PBEsol": 0.03}, "initial-state_part_in_r²SCAN_eV": 0.08, "final-state_part_in_r²SCAN_eV": -0.03}], "in_r²SCAN": {"bader_charge_without_and_with_the_hole_e": [2.67, 2.82], "correction_for_the_hole's_images_already_included_eV": 2.22}}, {"line": "F 1s", "atom": "F7", "which_is": "surface F bonded to 3 Hf", "atoms_like_it_with_itself": 2, "bond_lengths_ang": {"Hf": [2.15, 2.19, 2.51]}, "height_over_the_clean_face's_outermost_heavy_atom_ang": -3.6, "binding_energy_eV": {"r²SCAN": 692.82, "HSE06": 692.83, "PBEsol": 692.61}, "in_r²SCAN": {"bader_charge_without_and_with_the_hole_e": [-0.78, -0.06], "range_of_the_like_atoms'_initial-state_shifts_from_this_one_eV": [0.0, 0.19], "correction_for_the_hole's_images_already_included_eV": 2.29}}], "agreement_of_the_functionals": {"shifts_whose_sign_they_agree_on": 4, "shifts_whose_sign_they_disagree_on": 0, "other_shifts_within_0.1_eV_of_zero_in_one_or_more": 1, "their_mean_span": "0.12 eV, or 16% of the shifts' mean size"}, "clean_face's_top_atoms'_binding_energies_in_r²SCAN_eV": ["F bonded to Hf, 0.0 Å deep: 690.96", "Hf bonded to 5 F and 3 O, 1.8 Å deep: 24.59", "F bonded to 2 Hf, 0.9 Å deep: 692.22", "F bonded to 3 Hf, 1.4 Å deep: 693.89", "Hf bonded to 5 F and 4 O, 2.1 Å deep: 25.17", "Hf bonded to 3 O and 4 F, 2.2 Å deep: 24.73", "Hf bonded to 3 F and 4 O, 2.7 Å deep: 24.60"], "structure": {"about": "In Å, with z along the outward normal. The atoms with lines are numbered, and the rest of the species and the slab's nearest atoms follow.", "cell_ang": [[11.87, 0.0, 0.0], [-4.945, 11.033, 0.0], [0.0, 0.0, 25.0]], "atoms": ["In1 0.00 0.00 0.00", "C2 0.65 1.89 -1.86", "C3 -2.12 0.11 -0.02", "Hf4 0.68 2.10 -4.14", "F5 0.38 -1.28 -1.84", "Hf6 2.07 4.58 -7.39", "F7 2.17 2.94 -5.50", "C 1.94 -0.27 0.81", "H 2.29 0.66 1.25", "H 2.59 -0.56 -0.01", "H 1.94 -1.05 1.57", "H -2.50 -0.69 -0.64", "H -2.44 1.07 -0.43", "H -2.50 0.01 1.00", "H -0.42 1.80 -1.61", "H 1.25 0.98 -1.71", "H 1.10 2.72 -1.32", "O 0.19 3.99 -3.85", "Hf 0.38 -1.60 -3.82", "O 0.13 3.97 -7.10", "O 0.45 1.27 -6.06", "O 2.22 5.31 -5.42", "O 0.94 6.37 -7.56", "Hf 3.77 4.11 -4.66", "F -0.51 0.38 -3.58", "O 1.68 4.34 -9.51", "O 2.59 2.53 -7.94", "F 2.75 2.29 -3.44", "O 3.37 6.16 -8.24", "O 4.14 4.16 -6.74", "O -1.43 2.30 -4.82", "F 1.79 0.08 -4.11", "F 2.08 -2.63 -3.00", "F -2.05 -1.39 -2.96", "F -2.08 3.44 -2.50", "F 3.67 -0.41 -2.42", "F -3.47 0.89 -3.01", "O 4.87 2.34 -5.04", "O 3.35 0.53 -6.33", "O -0.45 -3.42 -3.85", "Hf 4.62 2.09 -7.20"]}, "run_times": ["the ground state of a slab in VASP, in PBEsol and then r²SCAN and then HSE06, with its answer to a field (145 atoms): 4,086 s on 16 vCPUs (AMD EPYC).", "a core hole of a slab in VASP, in PBEsol and then r²SCAN and then HSE06, 7 runs (145 atoms): 2,811 to 4,481 s each on 16 vCPUs (AMD EPYC, Intel Xeon)."]}